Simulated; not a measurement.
{"formula": "KNi(SO4)F", "space_group": "Pna2_1", "property": "relaxed structure and formation energy", "method": {"name": "r²SCAN+U (U = 2.4 eV on Ni)", "program": "dft", "known_error": "On oxides and halides with a U in our tests, it missed measured formation enthalpies by 0.03 eV per atom and volumes by 1% on average. Its competing phases and elements may have used any of our builds. Put on one zero, their energies agreed within 0.13 meV per atom in nine of ten, but about one magnetic run in fifty ended in another state."}, "notes": ["A learned potential took the relaxation's first steps, and DFT finished it. No distortion of lower symmetry was looked for, except any that an order of spins or orbitals brings, so the crystal may be unstable against one.", "The hull is built from a list of measured and predicted phases of these elements, in the same method. Most of those were relaxed by a learned potential and then loosely by DFT, which in a few left the potential's cell as it was.", "The energies of the metals with a U, and of O₂, F₂ and Cl₂, each have a shift that is fitted to measured formation enthalpies.", "In our tests on fluorides of Cr and Co, the method favoured the metal's higher valence by about 0.2 eV per metal atom, which bears on the energy above the hull.", "A label such as K1 counts that element's sites, in the structure's order.", "The formation energy is relative to bcc K, Ni's fitted energy, orthorhombic S₈, O₂'s fitted energy and F₂'s fitted energy.", "Our list of phases has no other structure of this formula, so none was compared.", "Its gap is called direct or indirect in the zone of the magnetic cell, which is twice as large as the crystal's primitive cell and folds its bands.", "In our tests on oxides of divalent Mn or Ni, the gap in r²SCAN with a U was mostly too narrow, by up to 1.8 eV.", "r²SCAN+U can choose the wrong magnetic order, or give one to a crystal that really has none."], "values": {"formation_energy_eV_per_atom": -1.964, "energy_above_hull_meV_per_atom": 0, "band_gap_eV": 4.49, "gap_is_direct": true, "least_direct_gap_eV": 4.49, "density_g_per_cm3": 3.2, "volume_Å3_per_atom": 13.8, "magnetic_order": "antiferromagnetic", "kind_of_order_is_decided_in_this_method": true, "net_moment_μB_per_formula_unit": 0.0, "dimensions_of_bonding": 3, "is_polar": true, "nearest_neighbours_Å": {"S–O": 1.47, "Ni–F": 1.98, "K–F": 2.55}, "neighbours": {"K1": "2 F at 2.63 and 2.84 Å and 7 O at 2.78 to 3.22 Å [1 more O at 3.72 Å]", "K2": "2 F at 2.55 and 2.74 Å and 6 O at 2.76 to 2.91 Å", "Ni1": "2 F at 1.98 and 1.99 Å and 4 O (2 at 2.05 and 2 at 2.09 Å) [NiF₂O₄ octahedron, angles 85 to 96°]", "Ni2": "2 F at 1.98 and 2.00 Å and 4 O at 2.04 to 2.10 Å [NiF₂O₄ octahedron, angles 84 to 97°]", "S1 and S2": "4 O at 1.47 to 1.49 Å", "O1, O2, O3, O5, O7 and O8": "1 S at 1.48 to 1.49 Å, 1 Ni at 2.04 to 2.10 Å (S–O–Ni 132 to 135°) and 2 K at 2.76 to 3.09 Å", "O4": "1 S at 1.47 Å, 1 Ni at 2.06 Å (S–O–Ni 133°) and 1 K at 3.22 Å", "O6": "1 S at 1.47 Å and 1 Ni at 2.05 Å (S–O–Ni 137°)", "F1 and F2": "2 Ni at 1.98 to 2.00 Å (124° apart) and 2 K at 2.55 to 2.84 Å"}, "shortest_distances_of_other_pairs_Å": {"K–S": 3.29, "K–Ni": 3.49, "Ni–Ni": 3.5, "K–K": 3.87}, "lowest_mixture_of_other_formulas": [{"formula": "K2Ni2(SO4)3", "space_group": "P2_13", "share_of_atoms": 0.792, "formation_energy_eV_per_atom": -1.753, "structure_is_from": "the Materials Project"}, {"formula": "KNiF3", "space_group": "Pm-3m", "share_of_atoms": 0.208, "formation_energy_eV_per_atom": -2.675, "structure_is_from": "the Materials Project"}], "energy_above_that_mixture_meV_per_atom": -19}, "measured": ["Measured: volume 13.74 Å³/atom (295 K, diffraction)."], "structure": {"cell": {"a": 12.885, "b": 6.423, "c": 10.67}, "sites": [["K", "4a", 0.1082, 0.1956, 0], ["K", "4a", 0.1291, 0.7727, 0.2573], ["Ni", "4a", 0.1248, 0.5007, 0.5457], ["Ni", "4a", 0.2499, 0.2549, 0.2946], ["S", "4a", 0.003, 0.6609, 0.7971], ["S", "4a", 0.1806, 0.0029, 0.5434], ["O", "4a", 0.0117, 0.4814, 0.4055], ["O", "4a", 0.0152, 0.5272, 0.6843], ["O", "4a", 0.0893, 0.2044, 0.2785], ["O", "4a", 0.093, 0.7982, 0.8173], ["O", "4a", 0.1103, 0.8229, 0.5222], ["O", "4a", 0.1155, 0.1853, 0.5697], ["O", "4a", 0.2468, 0.4619, 0.1484], ["O", "4a", 0.2466, 0.0309, 0.4304], ["F", "4a", 0.2301, 0.4946, 0.4096], ["F", "4a", 0.2405, 0.53, 0.6659]], "relaxed_in": "r²SCAN+U (U = 2.4 eV on Ni)", "before_relaxation": {"source": "a calculated one from the Materials Cloud three-dimensional crystals database, as copied in the data set Massive Atomic Diversity", "space_group": "Pna2_1", "cell": {"a": 12.793, "b": 6.377, "c": 10.613}, "sites": [["K", "4a", 0.1083, 0.1957, 0], ["K", "4a", 0.1293, 0.7712, 0.2579], ["Ni", "4a", 0.1246, 0.5013, 0.5453], ["Ni", "4a", 0.249, 0.2546, 0.294], ["S", "4a", 0.0039, 0.662, 0.7972], ["S", "4a", 0.1808, 0.0034, 0.5433], ["O", "4a", 0.0113, 0.482, 0.4071], ["O", "4a", 0.0159, 0.5251, 0.6837], ["O", "4a", 0.0894, 0.2001, 0.2782], ["O", "4a", 0.095, 0.8022, 0.8173], ["O", "4a", 0.1089, 0.8215, 0.5218], ["O", "4a", 0.1145, 0.1877, 0.571], ["O", "4a", 0.2447, 0.46, 0.1487], ["O", "4a", 0.2477, 0.0319, 0.4289], ["F", "4a", 0.23, 0.4962, 0.409], ["F", "4a", 0.2414, 0.5285, 0.6649]]}}, "notes_on_the_results": {"notes": ["Through its 4 O and 2 F, each Ni shares corners with 2 Ni (Ni–F–Ni 124°) and 4 S. Through its 4 O, each S shares corners with 4 Ni. That count leaves out K.", "The relaxed crystal is itself among the listed phases, and the Materials Project or the COD lists a sample in its space group.", "Occupations of the d shells' natural orbitals, out of 1 for each spin, with U = 2.4 eV on Ni: Ni1, majority 1.00 × 4, 0.99 and minority 1.00 × 3, 0.11 × 2; Ni2, majority 1.00 × 4, 0.99 and minority 1.00 × 3, 0.12, 0.11."]}, "run_times": {"relaxation_and_ground_state": ["The learned potential PET-OMat, first guess at the structure, which DFT may not use (64 atoms): 11 s on 4 vCPUs (Intel Xeon).", "r²SCAN+U single point, 53 runs (spin-polarised): from 19 s (64 atoms, 12 k-points, light settings) to 5.3 min (128 atoms, 3×3×3 k-mesh) on 16 vCPUs, summing to 38 min.", "r²SCAN+U single point (64 atoms, 12 k-points, light settings): 38 s on 4 vCPUs (AMD EPYC).", "r²SCAN+U relaxation (64 atoms, 12 k-points, spin-polarised, 5 steps): 50 s on 16 vCPUs (AMD EPYC).", "r²SCAN+U single point with band energies, 2 runs (128 atoms, 3×3×3 k-mesh, spin-polarised): 6.9 min (bands at 13 k-points) and 7.8 min (bands at 26 k-points) on 16 vCPUs (AMD EPYC).", "Together these used 14 vCPU-hours."]}}